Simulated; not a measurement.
{"formula": "Ti3Pd4Sb4", "space_group": "I-42m", "property": "large polarons", "method": {"name": "r²SCAN, by Fröhlich's model and Feynman's solution of it, from the band masses, the Born charges and the vibrations at Γ", "program": "dft", "known_error": "In our tests on six simple semiconductors and halides, the electrons' coupling lay within 20% of the value that follows from measurements in five (listed by Devreese, arXiv:cond-mat/0004497) and was half of it in CuCl (whose measured phonon we took from memory), and holes, edges of d or f bands and compounds of Pb, Bi or Po weren't tested."}, "notes": ["Spin–orbit coupling is left out. Where an edge is made of the levels of Sb, other than s levels, it can change that carrier's mass severalfold, and the other values change with the mass.", "Masses are in electron masses, at the polar phonons' energy from each band edge, and α is the Fröhlich coupling. The model leaves out short-range forces, which can trap a carrier whatever its α.", "Here k is in the reciprocal vectors of the cell that is given."], "caution": "Some of these results are doubtful; see the notes after them.", "structure": {"cell": {"a": 6.179, "c": 12.173}, "sites": [["Ti", "2a", 0, 0, 0], ["Ti", "4d", 0, 0.5, 0.25], ["Pd", "8i", 0.2358, 0.2358, 0.1293], ["Sb", "4c", 0, 0.5, 0], ["Sb", "4e", 0, 0, 0.2635]], "relaxed_in": "r²SCAN", "starting_structure": "a calculated one from the Open Quantum Materials Database"}, "values": {"electron_frohlich_coupling": 0.213, "electron_polaron_binding_meV": 6.3, "electron_polaron_mass_m_e": 1.8, "hole_frohlich_coupling": 0.175, "hole_polaron_binding_meV": 5.1, "hole_polaron_mass_m_e": 0.9, "mean_longitudinal_polar_phonon_meV": 29}, "ground_state": {"method": "r²SCAN", "program": "dft", "energy_above_hull_meV_per_atom": 0, "magnetic_order": "none"}, "notes_on_the_results": {"notes": ["ε∞ is 20.22 and ε₀ is 24.0, and 1/ε∞ − 1/ε₀, as a mean over directions, is 0.00783. The longitudinal polar modes that screen most lie between 25 and 31 meV.", "Electrons, at the zone-boundary point k = (0, 0, 1): the conductivity mass is 1.8, and α uses ⟨√m⟩² = 1.6, over 3 bands. Summed over the polar modes, α is 0.21, and with a mean phonon of 29 meV the length √(ħ/2mω) is 9.0 Å. The polaron is bound by 6.3 meV, and its mass is 1.8. With the band's anisotropy, the coupling is taken to add to the polaron's mass as α = 0.24 would in a round band. By direction and band, the masses run from about 0.66 to 4.5 or more, so one mass stands for them only roughly.", "Holes, at the zone-boundary point k = (0.5, 0.5, 0): the conductivity mass is 0.86, and α uses ⟨√m⟩² = 1.1. Summed over the polar modes, α is 0.17, and with a mean phonon of 29 meV the length √(ħ/2mω) is 11.1 Å. The polaron is bound by 5.1 meV, and its mass is 0.90. With the band's anisotropy, the coupling is taken to add to the polaron's mass as α = 0.24 would in a round band. By direction and band, the masses run from about 0.55 to 6.1 or more, so one mass stands for them only roughly. Another valley at Γ, 0.05 eV further from the gap, is left out.", "With so narrow a calculated gap, ε∞ and a light band's mass can be far off, and the polarons' values with them.", "The remaining notes are on the crystal's structure and ground state.", "Without spin–orbit coupling, a narrow gap in r²SCAN of a compound of Sb, Te, Hg or Tl can be too wide as well as too narrow."]}, "run_times": {"this_property": ["r²SCAN DFPT Γ-point phonons, permittivity and Born charges with their ground state (11 atoms, 5×5×5 k-mesh, further k-points of its own for the field's response): 6 s on one H100 GPU.", "r²SCAN single point with band energies, 5 runs (11 atoms, 5×5×5 k-mesh): from 18 s (bands at 17 k-points) to 31 s (bands at 49 k-points) on 4 vCPUs (AMD EPYC), summing to 2.0 min.", "Together these used 7.9 vCPU-minutes and 6 s of an H100."]}}